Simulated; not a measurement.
{"title": "The resistivity that Al3Ti's own point defects add", "method": "Plane-wave PAW DFT, at 570 eV with a Fermi–Dirac smearing of 0.1 eV. In a small cell of 64 sites, r²SCAN relaxed each defect from one or more shaken starts with no symmetry, and the lowest end was searched for lower electronic and magnetic states in each functional but LAK, which is run without spin, and only where r²SCAN finds no moment. A moment that gains under 0.01 eV is dropped. That form, and up to two within 0.2 eV of it, were then relaxed with their symmetry held in a large cell of 256 sites at the crystal's own lattice, which chose between them. The resistivity is that of a lone defect in the infinite metal, to all orders in the large cell's self-consistent potential (on 4×4×4 k-points), and is averaged over its equivalent sites and orientations. One at.% is one defect for each 100 of the crystal's atoms. For each self-interstitial (Al and Ti), one further start was the lowest form of our separate search, in which a learned potential proposed forms and DFT relaxed them. Its end was ranked in the large cell too, and is taken if it's lower by about 0.02 eV or more. PBEsol, RPBE and LAK take the same structure, scaled to their own volume of the crystal. It's the cold, dilute limit, with no phonons, clusters or Kondo effect, and with no spin–orbit coupling unless that is named.", "our tests": "In our r²SCAN tests on about ten symmetric defects in six good metals, a denser mesh or a smearing of 0.04 eV changed the resistivity by at most 2%, and a cell of half the size by at most 4% (or 5% for one very weak scatterer). On 28 impurities' places, about twice as many fresh starts of the same kinds found nothing lower by more than about 0.01 eV, but other kinds of start often did. The functionals' spread is no bound on the error.", "lab check": "This method passed its lab check on elemental metals. The main method differed from the measured residual resistivities of 67 solutes and vacancies, in 12 elemental metals, by 30% on average, where our limit for passing is 35%. The 6 vacancies were off by a factor of 1.6 on average (5 too high), and the 12 solutes in cobalt by a factor of 1.6 on average (11 too low). The worst was a magnetic solute, too low by a factor of 4.9 in r²SCAN, but within a quarter in three other functionals. The main method differed from 6 less certain values, among them Ru's only two, by a factor of 2.3 on average. We found no measurement for Rh, Ir or a compound.", "host": {"formula": "Al3Ti", "structure": "D022", "space group": "I4/mmm (139)", "a, b and c in r²SCAN, Å": [3.827, 3.827, 8.556]}, "defects": [{"defect": "Ti as an extra atom that has pushed Al off its site", "the added resistivity in the dilute limit, in µΩ·cm per at.%, as a mean over directions": {"r²SCAN": 17.5, "PBEsol": 18.3, "RPBE": 18.2, "LAK": 17.2}, "the methods' range, as % of their mean": 6, "that resistivity along each axis, in r²SCAN": {"a": 17.6, "c": 17.4}, "that resistivity from the small cell, in r²SCAN": {"relaxed": 17.3}, "the relaxed defect, in r²SCAN": {"nearest atoms' distances from it, Å (and those of their sites in the perfect crystal)": ["1 Ti at 2.75 (2.66)", "2 Ti at 2.80 (2.71)", "2 Al at 2.81 (2.79)", "1 Ti at 2.81 (2.76)", "1 Al at 2.83 (0.09)", "2 Al at 2.83 (2.84)", "1 Al at 2.83 (2.95)", "2 Al at 2.90 (2.90)"], "largest move of a host atom, Å": 2.76, "swelling of the crystal at a fixed number of sites, Å³, from the stress": 25.0}, "search": {"starts": 9, "of which ended in this form": 1, "next lowest ends, in r²SCAN": [{"eV higher, in the large cell": 0.59, "nearest atoms": {"Al": 8, "Ti": 4}, "shortest distance, Å": 2.47}, {"eV higher, in the small cell": 1.19, "nearest atoms": {"Al": 5, "Ti": 4}, "shortest distance, Å": 2.32}, {"eV higher, in the small cell": 2.51, "nearest atoms": {"Ti": 1}, "shortest distance, Å": 1.84}]}, "doubts": ["Some of these results are doubtful; see the notes after them."], "notes_on_the_results": {"doubts": ["A host atom has moved 2.76 Å from its site, so the method is less reliable for it.", "Its r²SCAN energy of formation is about 0.4 eV lower than in the small cell, and so may not have converged.", "Even the large cell's outer half moves by 0.04 Å (rms), where under 0.01 is usual, so the defect's resistivity and energy may depend on the cell."]}}, {"defect": "Al begun between the sites, with a host atom displaced", "the added resistivity in the dilute limit, in µΩ·cm per at.%, as a mean over directions": {"r²SCAN": 6.23, "PBEsol": 6.19, "RPBE": 6.29, "LAK": 6.29}, "the methods' range, as % of their mean": 2, "that resistivity along each axis, in r²SCAN": {"a": 6.62, "c": 5.45}, "that resistivity from the small cell, in r²SCAN": {"relaxed": 6.55}, "the relaxed defect, in r²SCAN": {"nearest atoms' distances from it, Å (and those of their sites in the perfect crystal)": ["1 Al at 2.32 (1.16)", "4 Al at 2.42 (2.15)", "4 Ti at 2.85 (2.94)"], "largest move of a host atom, Å": 1.16, "swelling of the crystal at a fixed number of sites, Å³, from the stress": 22.5}, "search": {"starts": 5, "of which ended in this form": 3, "next lowest ends, in r²SCAN": [{"eV higher, in the small cell": 2.99, "nearest atoms": {"Al": 3, "Ti": 2}, "shortest distance, Å": 2.2}]}, "doubts": ["Some of these results are doubtful; see the notes after them."], "notes_on_the_results": {"doubts": ["A host atom has moved 1.16 Å from its site, so the name says only how the defect began, and the method is less reliable for it."]}}, {"defect": "a vacancy on the Ti site", "the added resistivity in the dilute limit, in µΩ·cm per at.%, as a mean over directions": {"r²SCAN": 39.1, "PBEsol": 40.0, "RPBE": 39.9, "LAK": 38.6}, "the methods' range, as % of their mean": 4, "that resistivity along each axis, in r²SCAN": {"a": 34.9, "c": 47.5}, "that resistivity from the small cell, in r²SCAN": {"relaxed": 39.2, "with the host's atoms left on their sites": 42.0}, "the relaxed defect, in r²SCAN": {"nearest atoms' distances from the empty site, Å (and those of their sites in the perfect crystal)": ["4 Al at 2.56 (2.71)", "8 Al at 2.92 (2.87)"], "largest move of a host atom, Å": 0.15, "swelling of the crystal at a fixed number of sites, Å³, from the stress": -2.4}, "search": {"starts": 1}}, {"defect": "a vacancy on the Al site 2b", "the added resistivity in the dilute limit, in µΩ·cm per at.%, as a mean over directions": {"r²SCAN": 15.1, "PBEsol": 15.4, "RPBE": 15.2, "LAK": 14.7}, "the methods' range, as % of their mean": 5, "that resistivity along each axis, in r²SCAN": {"a": 8.78, "c": 27.7}, "that resistivity from the small cell, in r²SCAN": {"relaxed": 14.9, "with the host's atoms left on their sites": 15.1}, "the relaxed defect, in r²SCAN": {"nearest atoms' distances from the empty site, Å (and those of their sites in the perfect crystal)": ["4 Ti at 2.72 (2.71)", "8 Al at 2.85 (2.87)"], "largest move of a host atom, Å": 0.03, "swelling of the crystal at a fixed number of sites, Å³, from the stress": -1.9}, "search": {"starts": 1}}, {"defect": "a vacancy on the Al site 4d", "the added resistivity in the dilute limit, in µΩ·cm per at.%, as a mean over directions": {"r²SCAN": 18.4, "PBEsol": 19.1, "RPBE": 19.3, "LAK": 18.5}, "the methods' range, as % of their mean": 5, "that resistivity along each axis, in r²SCAN": {"a": 13.8, "c": 27.5}, "that resistivity from the small cell, in r²SCAN": {"relaxed": 18.2, "with the host's atoms left on their sites": 19.6}, "the relaxed defect, in r²SCAN": {"nearest atoms' distances from the empty site, Å (and those of their sites in the perfect crystal)": ["4 Al at 2.67 (2.71)", "4 Al at 2.83 (2.87)", "4 Ti at 2.88 (2.87)"], "largest move of a host atom, Å": 0.05, "swelling of the crystal at a fixed number of sites, Å³, from the stress": -2.1}, "search": {"starts": 1}}, {"defect": "Ti on the Al site 2b", "the added resistivity in the dilute limit, in µΩ·cm per at.%, as a mean over directions": {"r²SCAN": 7.25, "PBEsol": 7.63, "RPBE": 7.43, "LAK": 6.96}, "the methods' range, as % of their mean": 9, "that resistivity along each axis, in r²SCAN": {"a": 6.35, "c": 9.05}, "that resistivity from the small cell, in r²SCAN": {"relaxed": 7.2, "with the host's atoms left on their sites": 7.99}, "the relaxed defect, in r²SCAN": {"nearest atoms' distances from it, Å (and those of their sites in the perfect crystal)": ["4 Ti at 2.77 (2.71)", "8 Al at 2.86 (2.87)"], "largest move of a host atom, Å": 0.06, "swelling of the crystal at a fixed number of sites, Å³, from the stress": 2.5, "Bader charge, e": 0.7, "host atoms' median Bader charges, e": {"Ti": 0.9}}, "search": {"starts": 1}}, {"defect": "Ti on the Al site 4d", "the added resistivity in the dilute limit, in µΩ·cm per at.%, as a mean over directions": {"r²SCAN": 27.3, "PBEsol": 29.7, "RPBE": 28.6, "LAK": 25.7}, "the methods' range, as % of their mean": 14, "that resistivity along each axis, in r²SCAN": {"a": 26.6, "c": 28.6}, "that resistivity from the small cell, in r²SCAN": {"relaxed": 27.4, "with the host's atoms left on their sites": 27.0}, "the relaxed defect, in r²SCAN": {"nearest atoms' distances from it, Å (and those of their sites in the perfect crystal)": ["4 Al at 2.73 (2.71)", "4 Al at 2.86 (2.87)", "4 Ti at 2.86 (2.87)"], "largest move of a host atom, Å": 0.02, "swelling of the crystal at a fixed number of sites, Å³, from the stress": 3.9, "Bader charge, e": 0.82, "host atoms' median Bader charges, e": {"Ti": 0.89}}, "search": {"starts": 1}}, {"defect": "Al on the Ti site", "the added resistivity in the dilute limit, in µΩ·cm per at.%, as a mean over directions": {"r²SCAN": 28.5, "PBEsol": 28.7, "RPBE": 28.6, "LAK": 28.1}, "the methods' range, as % of their mean": 2, "that resistivity along each axis, in r²SCAN": {"a": 25.9, "c": 33.8}, "that resistivity from the small cell, in r²SCAN": {"relaxed": 28.5, "with the host's atoms left on their sites": 24.7}, "the relaxed defect, in r²SCAN": {"nearest atoms' distances from it, Å (and those of their sites in the perfect crystal)": ["4 Al at 2.75 (2.71)", "8 Al at 2.90 (2.87)"], "largest move of a host atom, Å": 0.05, "swelling of the crystal at a fixed number of sites, Å³, from the stress": 1.9, "Bader charge, e": 0.08, "host atoms' median Bader charges, e": {"Ti": 0.89}}, "search": {"starts": 1}}], "off its composition": {"about": "The host's chemical potentials are those of dilute vacancies and antisites (and of any self-interstitials that were calculated) at a low temperature. An excess is held by the commonest of them, as long as that has under 2% of its sites at 400 °C. Near that limit, or near a switch, several defects share it. In our tests the given value was then up to 45% off at that limit, and up to severalfold or more at a switch. No second phase is allowed for, so a real compound may not get that far off its composition.", "energies of formation at the exact composition, eV": {"Ti as an extra atom that has pushed Al off its site": {"r²SCAN": 3.62, "PBEsol": 3.62, "RPBE": 3.36}, "Al begun between the sites, with a host atom displaced": {"r²SCAN": 2.32, "PBEsol": 2.39, "RPBE": 2.18}, "a vacancy on the Ti site": {"r²SCAN": 1.45, "PBEsol": 1.43, "RPBE": 1.27}, "a vacancy on the Al site 2b": {"r²SCAN": 2.34, "PBEsol": 2.34, "RPBE": 2.09}, "a vacancy on the Al site 4d": {"r²SCAN": 2.65, "PBEsol": 2.59, "RPBE": 2.38}, "Ti on the Al site 2b": {"r²SCAN": 1.32, "PBEsol": 1.25, "RPBE": 1.2}, "Ti on the Al site 4d": {"r²SCAN": 1.81, "PBEsol": 1.71, "RPBE": 1.62}, "Al on the Ti site": {"r²SCAN": 1.32, "PBEsol": 1.25, "RPBE": 1.2}}, "an excess of Al": {"is held by": {"r²SCAN": "Al on the Ti site", "PBEsol": "Al on the Ti site", "RPBE": "Al on the Ti site"}, "added resistivity in the dilute limit, µΩ·cm for each at.% more Al": {"r²SCAN": 28.5, "PBEsol": 28.7, "RPBE": 28.6}}, "an excess of Ti": {"is held by": {"r²SCAN": "Ti on the Al site 2b", "PBEsol": "Ti on the Al site 2b", "RPBE": "Ti on the Al site 2b"}, "added resistivity in the dilute limit, µΩ·cm for each at.% more Ti": {"r²SCAN": 7.25, "PBEsol": 7.63, "RPBE": 7.43}}}, "series": ["The resistivity of compounds for wiring that are off their composition", "The resistivity of self-interstitials in conductors for wiring", "The resistivity of vacancies in conductors for wiring", "The resistivity of antisites in conductors for wiring"], "structures, in r²SCAN": {"crystal": {"primitive vectors, Å": [[0.0, -3.8266, 0.0], [-3.8266, 0.0, 0.0], [1.9133, -1.9133, -4.2779]], "atoms, Å": ["Ti 0 0 0", "Al -1.9133 -1.9133 0", "Al -1.9133 -3.8266 -2.139", "Al 0 -1.9133 -2.139"], "supercell, in primitive vectors": [[2, -2, -4], [-3, -1, -2], [1, 3, -2]]}, "Ti as an extra atom that has pushed Al off its site": {"place in the crystal, Å": [-3.862, -7.689, -4.353], "nearest atoms, from there": ["Ti 0 0 0", "Ti -1.944 -1.944 0.057", "Ti 1.999 -1.956 0.037", "Ti -1.956 1.999 0.037", "Al 0.026 -1.913 -2.057", "Al -1.913 0.026 -2.057", "Ti 1.986 1.986 0.114", "Al 0.027 1.96 -2.044", "Al 1.96 0.027 -2.044", "Al -0.204 1.963 2.033", "Al 1.963 -0.204 2.033", "Al -1.925 -0.01 2.164", "Al -0.01 -1.925 2.164", "Al 0.025 -3.809 0.056", "Al -3.809 0.025 0.056", "Al 0.01 3.894 0.01", "Al 3.894 0.01 0.01", "Ti 0.031 0.031 -4.169", "Al 1.946 1.946 3.172", "Ti 0.105 0.105 4.323", "Al -3.816 -1.896 -2.076", "Al -1.896 -3.816 -2.076", "Al -3.819 1.955 -2.079", "Al 1.955 -3.819 -2.079", "Al -1.898 3.88 -2.083", "Al 3.88 -1.898 -2.083"]}, "Al begun between the sites, with a host atom displaced": {"place in the crystal, Å": [-1.913, -1.913, -1.16], "nearest atoms, from there": ["Al 0 0 0", "Al 0 0 2.316", "Al 0 -2.145 -1.125", "Al 2.145 0 -1.125", "Al 0 2.145 -1.125", "Al -2.145 0 -1.125", "Ti 1.84 -1.84 1.159", "Ti -1.84 -1.84 1.159", "Ti 1.84 1.84 1.159", "Ti -1.84 1.84 1.159", "Ti 0 0 -3.077", "Al 0 -3.842 1.158", "Al 0 3.842 1.158", "Al 3.842 0 1.158", "Al -3.842 0 1.158", "Al 0 -2.145 3.442", "Al -2.145 0 3.442", "Al 0 2.145 3.442", "Al 2.145 0 3.442", "Al -1.936 -1.936 -3.175", "Al 1.936 -1.936 -3.175", "Al -1.936 1.936 -3.175", "Al 1.936 1.936 -3.175"]}, "a vacancy on the Ti site": {"place in the crystal, Å": [0.0, 0.0, 0.0], "nearest atoms, from there": ["Al -1.809 -1.809 0", "Al 1.809 1.809 0", "Al -1.809 1.809 0", "Al 1.809 -1.809 0", "Al -1.961 0 2.163", "Al 0 -1.961 -2.163", "Al 0 1.961 2.163", "Al 1.961 0 -2.163", "Al -1.961 0 -2.163", "Al 0 1.961 -2.163", "Al 0 -1.961 2.163", "Al 1.961 0 2.163", "Ti 0 -3.826 0", "Ti 0 3.826 0", "Ti 3.826 0 0", "Ti -3.826 0 0", "Al 0 0 4.247", "Al 0 0 -4.247"]}, "a vacancy on the Al site 2b": {"place in the crystal, Å": [-1.913, -1.913, 0.0], "nearest atoms, from there": ["Ti 1.926 -1.926 0", "Ti -1.926 -1.926 0", "Ti 1.926 1.926 0", "Ti -1.926 1.926 0", "Al 0 -1.905 2.116", "Al -1.905 0 2.116", "Al 0 1.905 2.116", "Al 0 -1.905 -2.116", "Al 1.905 0 -2.116", "Al 0 1.905 -2.116", "Al 1.905 0 2.116", "Al -1.905 0 -2.116", "Al 0 -3.796 0", "Al 0 3.796 0", "Al 3.796 0 0", "Al -3.796 0 0", "Ti 0 0 4.269", "Ti 0 0 -4.269"]}, "a vacancy on the Al site 4d": {"place in the crystal, Å": [-1.913, -3.827, -2.139], "nearest atoms, from there": ["Al 1.885 -1.885 0", "Al -1.885 -1.885 0", "Al 1.885 1.885 0", "Al -1.885 1.885 0", "Al 0 -1.9 2.096", "Al -1.9 0 -2.096", "Al 1.9 0 -2.096", "Al 0 1.9 2.096", "Ti 1.927 0 2.138", "Ti -1.927 0 2.138", "Ti 0 1.927 -2.138", "Ti 0 -1.927 -2.138", "Al 0 -3.815 -0.007", "Al 0 3.815 -0.007", "Al 3.815 0 0.007", "Al -3.815 0 0.007", "Al 0 0 4.272", "Al 0 0 -4.272"]}, "Ti on the Al site 2b": {"place in the crystal, Å": [-1.913, -1.913, 0.0], "nearest atoms, from there": ["Ti 0 0 0", "Ti 1.959 -1.959 0", "Ti -1.959 -1.959 0", "Ti 1.959 1.959 0", "Ti -1.959 1.959 0", "Al 0 -1.929 2.11", "Al -1.929 0 2.11", "Al 0 1.929 2.11", "Al 0 -1.929 -2.11", "Al 1.929 0 -2.11", "Al 0 1.929 -2.11", "Al 1.929 0 2.11", "Al -1.929 0 -2.11", "Al 0 -3.833 0", "Al 0 3.833 0", "Al 3.833 0 0", "Al -3.833 0 0", "Ti 0 0 4.247", "Ti 0 0 -4.247"]}, "Ti on the Al site 4d": {"place in the crystal, Å": [-1.913, -3.827, -2.139], "nearest atoms, from there": ["Ti 0 0 0", "Al 1.928 -1.928 0", "Al -1.928 -1.928 0", "Al 1.928 1.928 0", "Al -1.928 1.928 0", "Al 0 -1.916 2.122", "Al -1.916 0 -2.122", "Al 1.916 0 -2.122", "Al 0 1.916 2.122", "Ti 1.913 0 2.129", "Ti -1.913 0 2.129", "Ti 0 1.913 -2.129", "Ti 0 -1.913 -2.129", "Al 0 -3.826 0.011", "Al 0 3.826 0.011", "Al 3.826 0 -0.011", "Al -3.826 0 -0.011", "Al 0 0 4.288", "Al 0 0 -4.288", "Al -3.831 -1.927 2.132", "Al 3.831 -1.927 2.132", "Al 1.927 -3.831 -2.132", "Al -1.927 -3.831 -2.132", "Al -1.927 3.831 -2.132", "Al 3.831 1.927 2.132", "Al -3.831 1.927 2.132", "Al 1.927 3.831 -2.132"]}, "Al on the Ti site": {"place in the crystal, Å": [0.0, 0.0, 0.0], "nearest atoms, from there": ["Al 0 0 0", "Al -1.942 -1.942 0", "Al 1.942 1.942 0", "Al -1.942 1.942 0", "Al 1.942 -1.942 0", "Al -1.961 0 2.136", "Al 0 -1.961 -2.136", "Al 0 1.961 2.136", "Al 1.961 0 -2.136", "Al -1.961 0 -2.136", "Al 0 1.961 -2.136", "Al 0 -1.961 2.136", "Al 1.961 0 2.136", "Ti 0 -3.842 0", "Ti 0 3.842 0", "Ti 3.842 0 0", "Ti -3.842 0 0", "Al 0 0 4.249", "Al 0 0 -4.249"]}}, "run_times": ["r²SCAN relaxation of the perfect crystal (4 atoms): 9 s on 8 vCPUs (AMD EPYC).", "r²SCAN relaxations from several starts, without symmetry, in the DFT code, 10 runs (63 to 65 atoms): 176 to 780 s each on 16 vCPUs (AMD EPYC, Intel Xeon).", "r²SCAN relaxation, 9 runs (255 to 257 atoms): 82 to 608 s each on 16 vCPUs (AMD EPYC).", "r²SCAN search for lower electronic states in the DFT code, 8 runs (63 to 65 atoms): 139 to 421 s each on 16 vCPUs (AMD EPYC).", "PBEsol stresses of the perfect crystal, for its volume, in the DFT code (4 atoms): 13 s on 8 vCPUs (AMD EPYC).", "PBEsol search for lower electronic states in the DFT code, 8 runs (63 to 65 atoms): 65 to 260 s each on 16 vCPUs (AMD EPYC, Intel Xeon 6975P-C).", "RPBE stresses of the perfect crystal, for its volume, in the DFT code (4 atoms): 13 s on 8 vCPUs (AMD EPYC).", "RPBE search for lower electronic states in the DFT code, 8 runs (63 to 65 atoms): 64 to 142 s each on 16 vCPUs (AMD EPYC).", "r²SCAN residual resistivity in the DFT code, in which at least one calculation stopped for want of memory: 196 s on 16 vCPUs (AMD EPYC 9755).", "r²SCAN residual resistivity in the DFT code (257 atoms): 49 s on one H100.", "PBEsol residual resistivity in the DFT code, in which at least one calculation stopped for want of memory: 80 s on 16 vCPUs (AMD EPYC).", "PBEsol residual resistivity in the DFT code (257 atoms): 40 s on one H100.", "RPBE residual resistivity in the DFT code, in which at least one calculation stopped for want of memory: 95 s on 16 vCPUs (Intel Xeon).", "RPBE residual resistivity in the DFT code (257 atoms): 45 s on one H100.", "LAK stresses of the perfect crystal, for its volume, in the DFT code (4 atoms): 37 s on 8 vCPUs (Intel Xeon).", "LAK residual resistivity in the DFT code, in which at least one calculation stopped for want of memory, 4 runs: 89 to 197 s each on 16 vCPUs (AMD EPYC).", "LAK residual resistivity in the DFT code (257 atoms): 52 s on one H100.", "r²SCAN residual resistivity in the DFT code, 21 runs (63 to 257 atoms): 28 to 610 s each on 16 vCPUs (AMD EPYC, AMD EPYC 9755).", "r²SCAN single point on the perfect supercell in the DFT code, 2 runs (64 to 256 atoms): 8 to 66 s each on 16 vCPUs (AMD EPYC).", "PBEsol single point on the perfect supercell in the DFT code (256 atoms): 54 s on 16 vCPUs (AMD EPYC).", "RPBE single point on the perfect supercell in the DFT code (256 atoms): 39 s on 16 vCPUs (AMD EPYC).", "r²SCAN stresses of the perfect crystal, for its volume, in the DFT code (4 atoms): 23 s on 8 vCPUs (AMD EPYC).", "PBEsol residual resistivity in the DFT code, 7 runs (255 to 257 atoms): 203 to 462 s each on 16 vCPUs (AMD EPYC).", "RPBE residual resistivity in the DFT code, 7 runs (255 to 257 atoms): 235 to 386 s each on 16 vCPUs (AMD EPYC).", "LAK residual resistivity in the DFT code, 3 runs (255 to 257 atoms): 32 to 34 s each on one H200.", "LAK residual resistivity in the DFT code, 4 runs (255 to 256 atoms): 321 to 514 s each on 16 vCPUs (AMD EPYC)."]}